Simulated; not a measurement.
{"formula": "Ca2V2O7", "space_group": "P-1", "property": "relaxed structure and formation energy", "method": {"name": "r²SCAN", "program": "dft", "known_error": "On oxides and halides in our tests, it missed measured formation enthalpies by 0.07 eV per atom and volumes by 1% on average. Its competing phases and elements may have used one too. Put on one zero, their energies agreed within 0.13 meV per atom in nine of ten, but about one magnetic run in fifty ended in another state."}, "notes": ["A learned potential took the relaxation's first steps, and DFT finished it. No distortion of lower symmetry was looked for, except any that an order of spins or orbitals brings, so the crystal may be unstable against one.", "The hull is built from a list of measured and predicted phases of these elements, in the same method. Most of those were relaxed by a learned potential and then loosely by DFT, which in a few left the potential's cell as it was.", "In our tests the cohesive energies of 22 transition metals missed by 0.4 eV per atom on average, and a compound carries its elements' errors in proportion.", "A label such as Ca1 counts that element's sites, in the structure's order.", "The formation energy is relative to fcc Ca, bcc V and O₂ molecules.", "In our tests on thirteen oxides of pentavalent V, the gap in r²SCAN was from 13% narrower than the measured one to 30% wider, and more often wider."], "structure": {"cell": {"a": 6.662, "b": 6.943, "c": 7.023, "alpha": 85.81, "beta": 63.82, "gamma": 82.68}, "sites": [["Ca", "2i", 0.2361, 0.4482, 0.2375], ["Ca", "2i", 0.244, 0.841, 0.8292], ["V", "2i", 0.2246, 0.9493, 0.3447], ["V", "2i", 0.3021, 0.3334, 0.7338], ["O", "2i", 0.0384, 0.9044, 0.6299], ["O", "2i", 0.1403, 0.1807, 0.9213], ["O", "2i", 0.1555, 0.4464, 0.6037], ["O", "2i", 0.2546, 0.7862, 0.1711], ["O", "2i", 0.3643, 0.5061, 0.8604], ["O", "2i", 0.3885, 0.1295, 0.238], ["O", "2i", 0.4524, 0.8, 0.4364]], "relaxed_in": "r²SCAN", "before_relaxation": {"source": "a calculated one from the Materials Project", "space_group": "P-1", "cell": {"a": 6.677, "b": 6.96, "c": 7.036, "alpha": 85.82, "beta": 63.85, "gamma": 82.72}, "sites": [["Ca", "2i", 0.2359, 0.4476, 0.2375], ["Ca", "2i", 0.2436, 0.8409, 0.8298], ["V", "2i", 0.2248, 0.9486, 0.3452], ["V", "2i", 0.3024, 0.3331, 0.7336], ["O", "2i", 0.0375, 0.9035, 0.6302], ["O", "2i", 0.1403, 0.1798, 0.9222], ["O", "2i", 0.1552, 0.4464, 0.6032], ["O", "2i", 0.2539, 0.7852, 0.1706], ["O", "2i", 0.3642, 0.5061, 0.8608], ["O", "2i", 0.3893, 0.1298, 0.2378], ["O", "2i", 0.4511, 0.8002, 0.437]]}}, "values": {"formation_energy_eV_per_atom": -3.016, "energy_above_hull_meV_per_atom": 0, "cohesive_energy_eV_per_atom": 6.05, "band_gap_eV": 3.23, "gap_is_direct": false, "least_direct_gap_eV": 3.26, "density_g_per_cm3": 3.38, "volume_Å3_per_atom": 13.14, "magnetic_order": "none", "dimensions_of_bonding": 3, "is_polar": false, "nearest_neighbours_Å": {"V–O": 1.65, "Ca–O": 2.31}, "neighbours": {"Ca1": "7 O (6 at 2.31 to 2.50 and 1 at 3.08 Å) [1 more O at 3.31 Å]", "Ca2": "7 O at 2.31 to 2.50 Å", "V1": "5 O at 1.65 to 2.04 Å", "V2": "4 O at 1.69 to 1.74 Å [VO₄ tetrahedron]", "O1": "2 V at 1.85 and 1.86 Å (100° apart) and 2 Ca at 2.34 and 3.08 Å", "O2, O3, O4 and O6": "1 V at 1.65 to 1.70 Å and 2 Ca at 2.31 to 2.43 Å", "O5": "1 V at 1.73 Å and 3 Ca (1 at 2.39, 1 at 2.42 and 1 at 2.50 Å)", "O7": "2 V at 1.74 and 2.04 Å (124° apart) and 1 Ca at 2.50 Å"}, "shortest_distances_of_other_pairs_Å": {"V–V": 2.85, "Ca–V": 3.47, "Ca–Ca": 3.63}, "lowest_mixture_of_other_formulas": [{"formula": "Ca3V2O8", "space_group": "R-3m", "share_of_atoms": 0.591, "formation_energy_eV_per_atom": -3.075, "structure_is_from": "the Materials Project"}, {"formula": "CaV2O6", "space_group": "C2/m", "share_of_atoms": 0.409, "formation_energy_eV_per_atom": -2.817, "structure_is_from": "the Materials Project"}], "energy_above_that_mixture_meV_per_atom": -46}, "measured": ["The measured enthalpy of formation is −2.905 eV per atom, at room temperature, taken here to be of the form with space group P-1 (quoted by Friedrich et al., arXiv:1811.08952, 2018).", "A measured enthalpy of formation is usually for about 298 K, and from the elements in their standard states. It includes zero-point motion and the heat that the compound and its elements take up from 0 K, which a calculated formation energy leaves out.", "Measured: band gap 2.67 eV (powder, UV-visible absorption edge).", "Measured: formation enthalpy -3083.4 kJ/mol (298 K).", "Measured: formation enthalpy -3083 kJ/mol (298 K, Kubaschewski's thermochemical tables)."], "notes_on_the_results": {"notes": ["Through its 7 O, Ca1 shares edges with 4 Ca and 1 V, and corners with 1 Ca and 6 V. Through its 7 O, Ca2 shares edges with 3 Ca and 1 V, and corners with 1 Ca and 7 V. Through its 5 O, V1 shares edges with 2 Ca and 1 V, and corners with 5 Ca and 1 V (V–O–V 124°). Through its 4 O, V2 shares corners with 8 Ca and 1 V (V–O–V 124°).", "Learned potentials relaxed some other structures of this formula and put them higher, and DFT didn't calculate them. The nearest is in space group Fd-3m, and is estimated to lie about 165 meV per atom higher.", "The relaxed crystal is itself among the listed phases, one from the Materials Project, and the Materials Project or the COD lists a sample in its space group.", "No moments survive from a start with parallel spins.", "The band gap is indirect, from the zone-boundary point k = (0, 0.5, 0.5) to the zone-boundary point k = (0.5, 0, 0). The least direct gap lies at the zone-boundary point k = (0, 0.5, 0.5). Here k is in the reciprocal axes of the conventional cell."]}, "run_times": {"relaxation_and_ground_state": ["r²SCAN single point, 2 runs (22 atoms): 7 s (36 k-points, spin-polarised) and 9 s (150 k-points) on 16 vCPUs (AMD EPYC).", "r²SCAN relaxation (22 atoms, 36 k-points, 7 steps): 7 s on 16 vCPUs (AMD EPYC).", "r²SCAN single point with band energies, 2 runs (22 atoms, 36 k-points): 8 s (bands at 22 k-points) and 9 s (bands at 126 k-points) on 16 vCPUs (AMD EPYC).", "Together these used 11 vCPU-minutes."]}}